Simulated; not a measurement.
{"formula": "C12H16N2O", "space_group": "P-1", "property": "band gap", "method": {"name": "HSE06, without phonons or spin–orbit coupling, but for the values that name the coupling", "program": "dft", "known_error": ""}, "notes": ["Coordinates of k are in the reciprocal axes of the conventional cell."], "values": {"band_gap_eV": 3.75, "gap_type": "indirect", "valence_top_at": "zone-boundary point k = (0.5, 0, 0.5)", "conduction_bottom_at": "zone-boundary point k = (0.5, 0.5, 0)", "least_direct_gap_eV": 3.78, "least_direct_gap_at": "zone-boundary point k = (0.5, 0.5, 0)", "band_gap_with_spin_orbit_eV": 3.75}, "structure": {"cell": {"a": 5.443, "b": 10.053, "c": 10.087, "alpha": 82.5, "beta": 77.35, "gamma": 88.14}, "sites": [["C", "2i", 0.0183, 0.3373, 0.3172], ["C", "2i", -0.0101, 0.2809, 0.809], ["C", "2i", 0.0672, 0.3438, 0.9073], ["C", "2i", 0.1422, 0.8725, 0.3835], ["C", "2i", 0.1366, 0.2887, 0.6752], ["C", "2i", 0.2264, 0.242, 0.3372], ["C", "2i", 0.2754, 0.9552, 0.8883], ["C", "2i", 0.2909, 0.4158, 0.8758], ["C", "2i", 0.3607, 0.3629, 0.6432], ["C", "2i", 0.3903, 0.1965, 0.2264], ["C", "2i", 0.4232, 0.9037, 0.7606], ["C", "2i", 0.4354, 0.425, 0.7427], ["H", "2i", -0.0041, 0.4135, 0.3867], ["H", "2i", -0.0501, 0.3355, 1.01], ["H", "2i", 0.0523, 0.3858, 0.212], ["H", "2i", 0.0857, 0.9598, 0.3198], ["H", "2i", 0.0769, 0.9295, 0.9019], ["H", "2i", 0.1842, 0.7747, 0.1637], ["H", "2i", 0.1607, 0.7164, 0.6609], ["H", "2i", 0.1822, 0.9037, 0.4759], ["H", "2i", 0.3138, 0.8283, 0.3289], ["H", "2i", 0.2849, 0.0647, 0.875], ["H", "2i", 0.3733, 0.1252, 0.4822], ["H", "2i", 0.3408, 0.9148, 0.9801], ["H", "2i", 0.3641, 0.2354, 0.1251], ["H", "2i", 0.3501, 0.465, 0.9529], ["H", "2i", 0.3898, 0.5193, 0.2841], ["H", "2i", 0.4766, 0.3704, 0.5404], ["O", "2i", 0.3763, 0.9523, 0.6479], ["N", "2i", 0.056, 0.2283, 0.5757], ["N", "2i", 0.2455, 0.1996, 0.4662]], "relaxed_in": "r²SCAN+rVV10", "starting_structure": "a measured one from the Crystallography Open Database"}, "ground_state": {"method": "r²SCAN+rVV10", "program": "dft", "energy_above_hull_meV_per_atom": 179, "band_gap_eV": 2.9, "magnetic_order": "none"}, "notes_on_the_results": {"notes": ["Spin–orbit coupling doesn't change the gap in r²SCAN on this structure, and so is taken not to change HSE06's.", "The remaining notes are on the crystal's structure and ground state.", "Its volume ends 7% smaller than in the measured structure from which it began. The calculation leaves out thermal and zero-point expansion."]}, "run_times": {"this_property": ["HSE06 single point with band energies (62 atoms, 20 k-points, bands at 6 k-points): 26 s on 32 vCPUs (AMD EPYC).", "r²SCAN single point, 2 runs (62 atoms): 7 s (20 k-points) and 16 s (84 k-points) on 16 vCPUs (AMD EPYC).", "r²SCAN single point with band energies, 2 runs (62 atoms, 20 k-points): 15 s (bands at 45 k-points) and 28 s (bands at 93 k-points) on 16 vCPUs (AMD EPYC).", "r²SCAN+SOC single point with band energies (62 atoms, 20 k-points, with a search for the band edges over many further k-points): 48 s on 16 vCPUs (AMD EPYC).", "Together these used 44 vCPU-minutes.", "Of these, the runs added for a study of the band edges with spin–orbit coupling (methods run: r²SCAN, r²SCAN+SOC) used 30 vCPU-minutes.", "A calculation may also rest on runs that weren't added for it."]}}